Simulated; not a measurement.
{"material": "MgLa on 3C-SiC(001)", "family": "contacts to silicon carbide", "design": {"semiconductor": "3C-SiC", "face": "(001)", "contact": "MgLa"}, "name": "MgLa on 3C-SiC(001)", "semiconductor": "3C-SiC", "semiconductor_face": "(001)", "contact": "MgLa", "contact_structure": "relaxed from COD 1523871", "contact_space_group": "Pm-3m", "spin": "none, so any magnetic order is left out", "terminating_element": null, "segregated_element": null, "method": "Periodic cells of alternating semiconductor and contact, each with two interfaces and its own orientation of the contact, which takes the strain. The learned potential PET-MAD chose each cell's endings and arrangement. Our DFT code then relaxed all but the semiconductor's middle in r²SCAN (PAW, 480 eV). A barrier joins r²SCAN's Fermi level to the bulk's HSE06 band edges through the electrostatic potential in that middle, with spin–orbit coupling in the valence edge. It and the interface energy are means of the cell's two interfaces. The interface energy is against the bulk semiconductor and the strained contact, whose strain energy is the learned potential's, at the chemical potentials given, which are in the middle of any range that is left free, and against the pure element for any added atoms. That with no reservoir has each cell at the potentials that favour it least, of those that the two crystals allow. A relaxation has settled once its forces are under 0.12 eV/Å and the next step promises under 0.03 eV, or once they are under 0.35 eV/Å and two steps have gained under 0.03 eV.", "check_against_measurements": {"summary": "This method failed its comparison with measurements on such contacts. Against 8 published barriers of cleanly laid or reacted contacts on bare 6H-SiC, it was 0.39 eV off (root mean square), and 0.18 eV too high on average. Seven more, on oxygen-covered 3C-SiC, were 0.71 eV too low. Over all 15, the difference between two contacts was 0.51 eV off, which is worse than the 0.41 eV of predicting none, and had the right sign in only 12 of 23 pairs that differ by 0.2 eV or more. Most compounds, and interface energies, are unchecked. The calculated gaps are 0.11 to 0.14 eV under the measured ones in Hara's thesis (Kyoto University). So these values are this method's, and aren't known to be a real contact's.", "properties": {}}, "notes": ["every interface is clean and at 0 K; the search lets the outer 3 to 4 Å of each crystal mix, which for a reactive metal can take up most or all of the contact, as that may be only 11 Å thick", "the search is short and can miss the lowest arrangement, and the barriers have no image lowering or band bending", "the k-mesh is shifted to leave out the zone's centre, so states at a band's very edge aren't sampled; a negative barrier means that the Fermi level lies in the band, and its size is rough", "VASP supplied the band edges' small steps from the k-mesh to the true extrema, and the spin–orbit shift"], "caution": "Some of these results are doubtful; see the notes after them.", "electron_barrier_eV": 0.55, "hole_barrier_eV": 1.67, "hse06_band_gap_eV": 2.22, "interface_energy_J_per_m2": 1.16, "interface_energy_with_no_reservoir_J_per_m2": 1.62, "values_are": "means over the cells", "cells_without_a_result": 0, "barrier_standard_error_eV": 0.27, "barrier_standard_error_is": "from the 0.27 eV by which such a contact's cells usually scatter", "chemical_potentials_against_the_elements_eV": {"Si": -0.36, "C": -0.36, "Mg": -0.13, "La": -0.13}, "cells": [{"contact_face": "(100)", "contact_strains_percent": [-2.1, -2.1], "area_angstrom2": 75.8, "formula": "C72La21Mg15Si82", "electron_barrier_eV": 0.55, "hole_barrier_eV": 1.67, "interface_energy_J_per_m2": 1.16, "rough_electron_barriers_at_the_semiconductors_upper_and_lower_faces_from_the_field_in_its_middle_eV": [0.37, 0.73], "k_mesh": [4, 4, 1], "largest_force_eV_per_angstrom": 0.089, "relaxation_settled": true, "thickest_mixed_layer_angstrom": 2.9, "contact_atoms": 36, "contact_atoms_over_3.6_angstrom_from_the_semiconductors": 16, "structure_from_the_learned_potential": {"lattice_angstrom": [[6.157, 6.157, 0.0], [-6.157, 6.157, 0.0], [-4.004, -0.964, 37.3]], "species": ["Mg", "Mg", "Mg", "Mg", "Mg", "Si", "La", "La", "La", "La", "Si", "La", "Si", "Si", "Si", "Si", "Si", "Si", "Si", "C", "C", "C", "C", "C", "C", "C", "C", "Si", "Si", "Si", "Si", "Si", "Si", "Si", "Si", "C", "C", "C", "C", "C", "C", "C", "C", "Si", "Si", "Si", "Si", "Si", "Si", "Si", "Si", "C", "C", "C", "C", "C", "C", "C", "C", "Si", "Si", "Si", "Si", "Si", "Si", "Si", "Si", "C", "C", "C", "C", "C", "C", "C", "C", "Si", "Si", "Si", "Si", "Si", "Si", "Si", "Si", "C", "C", "C", "C", "C", "C", "C", "C", "Si", "Si", "Si", "Si", "Si", "Si", "Si", "Si", "C", "C", "C", "C", "C", "C", "C", "C", "Si", "Si", "Si", "Si", "Si", "Si", "Si", "Si", "C", "C", "C", "C", "C", "C", "C", "C", "Si", "Si", "Si", "Si", "Si", "Si", "Si", "Si", "C", "C", "C", "C", "C", "C", "C", "C", "Si", "Si", "Si", "Si", "Si", "Si", "Si", "Si", "C", "C", "C", "C", "C", "C", "C", "C", "Si", "Si", "Si", "Si", "Si", "Si", "Si", "Si", "La", "La", "La", "La", "La", "La", "Si", "Mg", "Mg", "Mg", "Mg", "Mg", "La", "La", "La", "La", "La", "Mg", "Mg", "Mg", "Mg", "Mg", "La", "La", "La", "La", "La"], "cartesian_positions_angstrom": [[0.982, 9.386, -15.122], [-1.984, 1.86, -15.11], [-1.112, 5.324, -14.889], [-3.891, 6.786, -14.894], [3.321, 3.965, -14.712], [-1.1, 7.99, -14.19], [1.465, 6.649, -13.263], [-0.428, 11.795, -12.848], [0.54, 3.068, -12.753], [-3.074, 3.308, -12.206], [3.127, 4.462, -11.972], [-1.98, 7.665, -11.221], [1.466, 7.659, -10.379], [-1.285, 1.52, -10.352], [1.189, 10.838, -10.362], [-1.163, 4.672, -10.338], [1.204, 1.506, -10.306], [1.39, 4.646, -10.261], [-1.392, 10.749, -10.194], [1.532, 9.242, -9.333], [-1.532, 3.09, -9.318], [-1.506, 6.129, -9.25], [1.53, 3.066, -9.243], [-1.543, 9.23, -9.227], [-4.635, 6.158, -9.231], [4.62, 6.18, -9.225], [1.542, 6.186, -9.224], [-3.079, 3.1, -8.224], [-3.04, 6.144, -8.207], [-0.032, 9.214, -8.19], [-3.056, 9.222, -8.184], [-0.029, 6.183, -8.162], [3.08, 6.176, -8.158], [-0.006, 3.09, -8.144], [6.153, 6.162, -8.113], [-3.082, 4.612, -7.103], [3.078, 7.728, -7.102], [-3.076, 7.682, -7.094], [3.073, 4.621, -7.087], [0.002, 4.63, -7.069], [0.004, 7.706, -7.072], [0.008, 10.76, -7.073], [-0.007, 1.552, -7.061], [-1.544, 4.619, -5.994], [-4.613, 4.612, -5.993], [1.541, 7.706, -5.993], [-1.542, 7.698, -5.99], [-1.542, 10.77, -5.992], [-4.609, 7.697, -5.989], [1.542, 4.621, -5.988], [4.609, 7.708, -5.985], [-1.543, 3.085, -4.897], [-1.542, 6.158, -4.901], [-4.616, 6.154, -4.903], [1.543, 3.08, -4.899], [1.542, 6.164, -4.902], [1.542, 9.237, -4.897], [-1.542, 9.235, -4.898], [4.614, 6.159, -4.904], [0.0, 0.0, -3.81], [0.0, 3.079, -3.81], [-3.079, 3.079, -3.81], [-3.079, 6.157, -3.81], [3.079, 3.079, -3.81], [3.079, 6.157, -3.81], [0.0, 6.157, -3.81], [0.0, 9.236, -3.81], [0.0, 1.539, -2.721], [0.0, 4.618, -2.721], [-3.079, 4.618, -2.721], [-3.079, 7.696, -2.721], [3.079, 4.618, -2.721], [3.079, 7.696, -2.721], [0.0, 7.696, -2.721], [0.0, 10.775, -2.721], [1.539, 10.775, -1.633], [1.539, 1.539, -1.633], [4.618, 7.696, -1.633], [-1.539, 4.618, -1.633], [-1.539, 7.696, -1.633], [4.618, 4.618, -1.633], [1.539, 4.618, -1.633], [1.539, 7.696, -1.633], [-4.618, 6.157, -0.544], [1.539, 3.079, -0.544], [-1.539, 3.079, -0.544], [-1.539, 6.157, -0.544], [-1.539, 9.236, -0.544], [4.618, 6.157, -0.544], [1.539, 6.157, -0.544], [1.539, 9.236, -0.544], [-3.079, 3.079, 0.544], [-3.079, 6.157, 0.544], [0.0, 0.0, 0.544], [0.0, 3.079, 0.544], [0.0, 6.157, 0.544], [0.0, 9.236, 0.544], [3.079, 3.079, 0.544], [3.079, 6.157, 0.544], [-3.079, 4.618, 1.633], [-3.079, 7.696, 1.633], [0.0, 1.539, 1.633], [0.0, 4.618, 1.633], [0.0, 7.696, 1.633], [0.0, 10.775, 1.633], [3.079, 4.618, 1.633], [3.079, 7.696, 1.633], [4.618, 7.696, 2.721], [-1.539, 4.618, 2.721], [-4.618, 4.618, 2.721], [1.539, 1.539, 2.721], [1.539, 4.618, 2.721], [1.539, 7.696, 2.721], [-1.539, 7.696, 2.721], [4.618, 4.618, 2.721], [-1.539, 3.079, 3.81], [-1.539, 6.157, 3.81], [-4.618, 6.157, 3.81], [1.539, 3.079, 3.81], [1.539, 6.157, 3.81], [1.539, 9.236, 3.81], [-1.539, 9.236, 3.81], [4.618, 6.157, 3.81], [0.0, 0.005, 4.899], [0.0, 3.067, 4.896], [-3.078, 3.072, 4.9], [-3.08, 6.157, 4.899], [3.076, 3.069, 4.897], [3.079, 6.166, 4.895], [0.003, 6.161, 4.896], [0.003, 9.232, 4.898], [0.003, 4.609, 5.965], [3.075, 4.623, 5.963], [-3.078, 4.611, 5.986], [0.001, 10.778, 5.984], [-3.086, 7.687, 6.007], [0.01, 7.7, 6.006], [-0.007, 1.534, 6.017], [3.084, 7.698, 6.018], [-1.523, 4.608, 7.045], [4.602, 4.623, 7.04], [1.539, 4.617, 7.033], [-4.618, 4.615, 7.067], [-1.536, 7.691, 7.088], [1.532, 1.533, 7.107], [1.547, 7.694, 7.11], [4.619, 7.694, 7.12], [-1.565, 9.245, 8.128], [-1.509, 6.14, 8.134], [1.55, 3.086, 8.144], [1.528, 6.143, 8.159], [1.549, 9.236, 8.194], [-4.631, 6.151, 8.195], [-1.51, 3.08, 8.198], [4.592, 6.148, 8.194], [-0.041, 9.513, 9.167], [-3.037, 5.889, 9.176], [-3.051, 3.467, 9.224], [3.075, 3.332, 9.228], [3.036, 5.81, 9.242], [0.003, 5.877, 9.25], [-0.031, 11.934, 9.234], [0.059, 3.416, 9.246], [4.608, 7.741, 10.979], [1.531, 7.982, 11.183], [-4.622, 7.419, 11.204], [-1.255, 9.996, 11.807], [1.639, 4.574, 11.84], [-1.93, 5.303, 11.875], [3.3, 9.005, 13.568], [-4.763, 4.668, 13.798], [3.816, 6.286, 14.026], [0.283, 7.074, 14.193], [-0.32, 3.095, 14.065], [-3.197, 8.073, 14.123], [1.809, 4.501, 16.27], [0.44, 0.719, 16.096], [-1.028, 9.73, 16.098], [-2.122, 5.39, 15.94], [2.683, 8.378, 16.394], [4.205, 6.01, 18.262], [-3.204, 7.962, 18.087], [-4.627, 4.666, 18.223], [0.142, 6.909, 18.118], [-0.755, 3.239, 18.137], [1.748, 4.706, 20.179], [0.539, 0.977, 20.229], [-0.921, 9.436, 20.01], [-2.176, 5.418, 20.337], [2.771, 8.36, 20.352]]}, "structure_relaxed_in_r2scan": {"lattice_angstrom": [[6.157, 6.157, 0.0], [-6.157, 6.157, 0.0], [-4.121, -1.165, 37.416]], "species": ["Mg", "Mg", "Mg", "Mg", "Mg", "Si", "La", "La", "La", "La", "Si", "La", "Si", "Si", "Si", "Si", "Si", "Si", "Si", "C", "C", "C", "C", "C", "C", "C", "C", "Si", "Si", "Si", "Si", "Si", "Si", "Si", "Si", "C", "C", "C", "C", "C", "C", "C", "C", "Si", "Si", "Si", "Si", "Si", "Si", "Si", "Si", "C", "C", "C", "C", "C", "C", "C", "C", "Si", "Si", "Si", "Si", "Si", "Si", "Si", "Si", "C", "C", "C", "C", "C", "C", "C", "C", "Si", "Si", "Si", "Si", "Si", "Si", "Si", "Si", "C", "C", "C", "C", "C", "C", "C", "C", "Si", "Si", "Si", "Si", "Si", "Si", "Si", "Si", "C", "C", "C", "C", "C", "C", "C", "C", "Si", "Si", "Si", "Si", "Si", "Si", "Si", "Si", "C", "C", "C", "C", "C", "C", "C", "C", "Si", "Si", "Si", "Si", "Si", "Si", "Si", "Si", "C", "C", "C", "C", "C", "C", "C", "C", "Si", "Si", "Si", "Si", "Si", "Si", "Si", "Si", "C", "C", "C", "C", "C", "C", "C", "C", "Si", "Si", "Si", "Si", "Si", "Si", "Si", "Si", "La", "La", "La", "La", "La", "La", "Si", "Mg", "Mg", "Mg", "Mg", "Mg", "La", "La", "La", "La", "La", "Mg", "Mg", "Mg", "Mg", "Mg", "La", "La", "La", "La", "La"], "cartesian_positions_angstrom": [[1.266, 9.514, -15.321], [-1.854, 1.951, -15.171], [-1.076, 5.679, -14.794], [-4.075, 6.924, -15.17], [3.137, 3.971, -14.698], [-0.87, 8.394, -14.134], [1.658, 6.858, -13.272], [-0.373, 11.44, -13.025], [0.34, 3.105, -12.646], [-3.013, 3.379, -12.279], [3.053, 4.41, -11.994], [-1.914, 7.636, -11.244], [1.513, 7.674, -10.359], [-1.375, 1.548, -10.365], [1.185, 10.805, -10.38], [-1.15, 4.654, -10.322], [1.255, 1.515, -10.33], [1.382, 4.632, -10.243], [-1.408, 10.769, -10.229], [1.529, 9.244, -9.315], [-1.529, 3.093, -9.274], [-1.496, 6.131, -9.263], [1.524, 3.061, -9.217], [-1.539, 9.246, -9.243], [-4.656, 6.142, -9.262], [4.612, 6.194, -9.24], [1.552, 6.183, -9.222], [-3.086, 3.106, -8.2], [-3.045, 6.143, -8.226], [-0.036, 9.215, -8.186], [-3.051, 9.219, -8.186], [-0.024, 6.186, -8.159], [3.084, 6.171, -8.152], [-0.006, 3.082, -8.127], [6.148, 6.159, -8.126], [-3.084, 4.623, -7.095], [3.076, 7.722, -7.091], [-3.074, 7.679, -7.099], [3.078, 4.618, -7.082], [0.003, 4.63, -7.063], [0.004, 7.706, -7.065], [0.004, 10.764, -7.072], [-0.008, 1.542, -7.053], [-1.544, 4.626, -5.993], [-4.615, 4.617, -5.993], [1.54, 7.704, -5.988], [-1.544, 7.696, -5.993], [-1.542, 10.769, -5.991], [-4.605, 7.694, -5.991], [1.544, 4.622, -5.988], [4.607, 7.704, -5.98], [-1.542, 3.086, -4.897], [-1.542, 6.16, -4.897], [-4.616, 6.157, -4.899], [1.544, 3.08, -4.9], [1.542, 6.162, -4.896], [1.542, 9.238, -4.896], [-1.542, 9.235, -4.897], [4.615, 6.157, -4.9], [0.0, 0.0, -3.81], [0.0, 3.079, -3.81], [-3.079, 3.079, -3.81], [-3.079, 6.157, -3.81], [3.079, 3.079, -3.81], [3.079, 6.157, -3.81], [0.0, 6.157, -3.81], [0.0, 9.236, -3.81], [0.0, 1.539, -2.721], [0.0, 4.618, -2.721], [-3.079, 4.618, -2.721], [-3.079, 7.696, -2.721], [3.079, 4.618, -2.721], [3.079, 7.696, -2.721], [0.0, 7.696, -2.721], [0.0, 10.775, -2.721], [1.539, 10.775, -1.633], [1.539, 1.539, -1.633], [4.618, 7.696, -1.633], [-1.539, 4.618, -1.633], [-1.539, 7.696, -1.633], [4.618, 4.618, -1.633], [1.539, 4.618, -1.633], [1.539, 7.696, -1.633], [-4.618, 6.157, -0.544], [1.539, 3.079, -0.544], [-1.539, 3.079, -0.544], [-1.539, 6.157, -0.544], [-1.539, 9.236, -0.544], [4.618, 6.157, -0.544], [1.539, 6.157, -0.544], [1.539, 9.236, -0.544], [-3.079, 3.079, 0.544], [-3.079, 6.157, 0.544], [0.0, 0.0, 0.544], [0.0, 3.079, 0.544], [0.0, 6.157, 0.544], [0.0, 9.236, 0.544], [3.079, 3.079, 0.544], [3.079, 6.157, 0.544], [-3.079, 4.618, 1.633], [-3.079, 7.696, 1.633], [0.0, 1.539, 1.633], [0.0, 4.618, 1.633], [0.0, 7.696, 1.633], [0.0, 10.775, 1.633], [3.079, 4.618, 1.633], [3.079, 7.696, 1.633], [4.618, 7.696, 2.721], [-1.539, 4.618, 2.721], [-4.618, 4.618, 2.721], [1.539, 1.539, 2.721], [1.539, 4.618, 2.721], [1.539, 7.696, 2.721], [-1.539, 7.696, 2.721], [4.618, 4.618, 2.721], [-1.539, 3.079, 3.81], [-1.539, 6.157, 3.81], [-4.618, 6.157, 3.81], [1.539, 3.079, 3.81], [1.539, 6.157, 3.81], [1.539, 9.236, 3.81], [-1.539, 9.236, 3.81], [4.618, 6.157, 3.81], [-0.0, 0.007, 4.899], [-0.001, 3.066, 4.896], [-3.077, 3.073, 4.901], [-3.079, 6.157, 4.9], [3.078, 3.07, 4.897], [3.08, 6.168, 4.895], [-0.0, 6.164, 4.897], [-0.001, 9.235, 4.898], [-0.0, 4.608, 5.961], [3.078, 4.624, 5.96], [-3.074, 4.612, 5.986], [-0.002, 10.783, 5.98], [-3.088, 7.686, 6.006], [0.003, 7.705, 6.0], [-0.005, 1.535, 6.014], [3.089, 7.7, 6.01], [-1.52, 4.609, 7.058], [4.603, 4.63, 7.048], [1.539, 4.618, 7.028], [-4.619, 4.618, 7.058], [-1.542, 7.697, 7.089], [1.531, 1.536, 7.114], [1.546, 7.7, 7.097], [4.622, 7.698, 7.128], [-1.567, 9.255, 8.122], [-1.505, 6.144, 8.137], [1.558, 3.102, 8.152], [1.522, 6.137, 8.123], [1.545, 9.248, 8.171], [-4.63, 6.139, 8.192], [-1.509, 3.084, 8.212], [4.595, 6.152, 8.203], [-0.044, 9.481, 9.178], [-3.031, 5.874, 9.182], [-3.071, 3.422, 9.26], [3.094, 3.328, 9.263], [3.011, 5.901, 9.252], [0.017, 5.952, 9.275], [-0.027, 11.943, 9.274], [0.064, 3.385, 9.277], [4.604, 7.718, 11.078], [1.375, 8.085, 11.372], [-4.489, 7.456, 11.176], [-1.073, 10.089, 11.864], [1.696, 4.671, 11.752], [-1.915, 5.262, 11.864], [3.345, 9.04, 13.593], [-4.677, 4.825, 13.898], [3.8, 6.233, 14.048], [0.288, 6.92, 14.298], [-0.258, 3.198, 14.062], [-3.218, 8.076, 14.204], [1.824, 4.446, 16.371], [0.282, 0.786, 16.206], [-0.941, 9.742, 16.162], [-2.053, 5.432, 16.009], [2.573, 8.317, 16.379], [4.088, 6.002, 18.432], [-3.179, 7.943, 18.202], [-4.512, 4.727, 18.2], [0.122, 6.872, 18.188], [-0.887, 3.21, 18.194], [1.557, 4.547, 20.191], [0.525, 0.984, 20.349], [-0.78, 9.481, 19.995], [-2.149, 5.373, 20.424], [2.65, 8.414, 20.364]]}}], "notes_on_the_results": {"notes": ["in its cell the two crystals have mixed, so the interface isn't abrupt: the barrier there is that of the mixed layer found, and not of the contact's own crystal and face, and the interface energy includes the heat of that reaction, as far as this thin cell and short search let it go", "the search could add or remove atoms at the chemical potentials given, as if from a reservoir, and the interface energy includes what that gained; had the two crystals been their only source, with pure elements left over, the same cells would give 1.62 J/m², or less if those elements reacted in turn"]}, "run_times": ["structure search with the learned potential PET-MAD (190 atoms): 940 s on 16 vCPUs (Intel Xeon).", "r²SCAN relaxation in our DFT code (190 atoms): 239 s on 16 vCPUs (AMD EPYC).", "r²SCAN single point in our DFT code (190 atoms): 1,104 s on 16 vCPUs (Intel Xeon)."]}